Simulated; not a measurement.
{"material": "amorphous Ti₆₆Ta₁₉Hf₁₅ oxide", "family": "optical oxide films and glasses", "design": {"base": "Ti", "second": "Ta", "second_percent": 19, "third": "Hf", "third_percent": 15, "fourth": null, "fourth_percent": 0}, "nominal_atomic_percent": {"Hf": 4.85, "O": 67.69, "Ta": 6.14, "Ti": 21.32}, "method": "One cell of this glass, which learned potentials quenched from the melt and DFT then relaxed. One cell's values scatter about the glass's. Springs kept the hot anions from pairing. So fast a quench leaves more disorder than a real glass has, and the composition may really crystallise or unmix. VASP then calculated the cells in r²SCAN+rVV10 at one k-point, without spin. A cell counts as relaxed if no force is over 0.15 eV/Å. A learned potential proposes how the ions follow a strain or a field, and directions in which it slides are pinned. That can leave one cell's modulus a fifth too high. The moduli are Voigt's averages, an upper bound. Neighbours are counted within 1.32 times the cation's usual distance to its three nearest anions, and their means are over the cations. The mean bond length averages each kind of bond's median. The formation energy is from the elements' crystals and molecules, whose runs had their own cutoff and k-meshes, with no correction. The electrons' responses are plain r²SCAN's. The spectrum is of independent electrons on a finer mesh, with the empty bands raised by HSE06's shift. Tauc's line is fitted where α is 30,000 to 200,000 per cm, and no gap is given where it ends well below the cells' lowest transitions. The index is at 633 nm, from ε∞ in a finite field, with that spectrum's dispersion.", "check_against_measurements": {"summary": "Against measurements on dense films and bulk glasses of oxides and oxynitrides, this method's mean error, and its root-mean-square error in a change, were: density 1% low and 5% (45 cases); Young's modulus 18% low and 21% (29 cases); index 1% high and 3% (34 cases); dielectric constant κ 3% low and 37% (76 cases); Tauc gap 13% low and 23% (31 cases, and 1 with no value). Over amorphous materials of all sorts, they were 1% high and 2% for 50 bond lengths, and 1% high and 13% for 53 coordination numbers. No formation energy or thermal conductivity was compared.", "properties": {"density": {"bar": "met", "least_change_taken_as_resolved": "12%"}, "Young's modulus": {"bar": "missed, with an error in a change of 21% (23% among films), against a bar of 11% and 64% for predicting no change", "least_change_taken_as_resolved": "26%"}, "refractive index": {"bar": "missed, with an error in a change of 4.1% among films, against a bar of 3.5% and 19% for predicting no change", "least_change_taken_as_resolved": "7%"}, "dielectric constant κ": {"bar": "missed, with an error in a change of 37% (45% among films), against a bar of 15% and 90% for predicting no change", "least_change_taken_as_resolved": "57%"}, "Tauc gap": {"bar": "missed, with an error in a change of 23%, against a bar of 9% and 39% for predicting no change", "least_change_taken_as_resolved": "26%"}, "mean bond length": {"bar": "missed, with an error in a change of 2.7% among films, against a bar of 2% and 22% for predicting no change", "least_change_taken_as_resolved": "4%"}, "mean coordination number": {"bar": "missed, with an error in a change of 13% (15% among films), against a bar of 10% and 69% for predicting no change", "least_change_taken_as_resolved": "17%"}}}, "atoms_in_the_cell": {"Hf": 4, "O": 65, "Ta": 6, "Ti": 21}, "density_g_per_cm3": 5.553, "youngs_modulus_gpa": 107.624, "mean_coordination": 5.645, "mean_bond_length_angstrom": 1.956, "formation_energy_ev_per_atom": -3.286, "bulk_modulus_gpa": 87.18, "shear_modulus_gpa": 41.578, "failures": [], "structure_from_the_learned_potential": {"cubic_cell_side_angstrom": 10.499, "positions_angstrom": {"Hf": [[9.396, 2.287, 4.683], [2.483, 2.659, 4.49], [2.178, 5.835, 9.725], [9.489, 7.46, 7.994]], "O": [[2.747, 4.061, 2.913], [5.965, 0.802, 7.128], [6.478, 0.979, 10.222], [4.423, 1.942, 3.884], [10.421, 9.379, 7.77], [3.268, 8.878, 4.182], [1.052, 8.977, 2.224], [9.084, 8.575, 3.445], [7.59, 3.015, 0.681], [5.493, 10.059, 3.74], [7.2, 6.424, 5.384], [5.618, 4.208, 4.773], [2.273, 7.393, 0.787], [5.874, 6.386, 8.094], [9.597, 4.32, 1.683], [2.263, 0.821, 3.484], [7.605, 8.823, 7.48], [0.679, 9.523, 5.059], [7.489, 9.386, 5.052], [9.65, 1.735, 10.361], [2.405, 9.919, 10.11], [1.221, 4.95, 0.993], [4.2, 6.607, 2.68], [1.546, 4.638, 5.029], [3.733, 5.129, 0.41], [0.999, 1.093, 8.324], [7.29, 1.507, 5.005], [0.162, 4.034, 9.225], [5.644, 4.146, 7.341], [9.634, 7.426, 5.904], [7.131, 5.516, 0.238], [9.281, 3.589, 6.171], [5.734, 3.823, 2.167], [5.616, 7.752, 0.02], [4.88, 9.664, 9.239], [4.987, 8.783, 7.0], [3.445, 2.763, 6.28], [8.457, 0.576, 8.44], [10.053, 9.554, 0.031], [9.385, 7.213, 1.153], [4.374, 6.585, 5.596], [3.35, 7.356, 9.056], [9.209, 0.642, 3.273], [8.338, 5.744, 8.08], [7.517, 6.299, 2.633], [0.939, 1.785, 5.585], [2.832, 10.149, 6.676], [9.382, 0.702, 6.109], [6.617, 1.36, 2.428], [0.236, 5.73, 7.287], [0.445, 7.117, 9.443], [7.935, 7.845, 9.573], [9.852, 5.679, 4.06], [1.972, 7.407, 6.235], [3.755, 1.555, 8.725], [7.926, 3.388, 8.567], [1.642, 2.271, 0.454], [3.805, 9.213, 1.744], [2.876, 4.507, 8.397], [7.969, 3.463, 3.559], [7.196, 9.034, 1.768], [4.101, 1.279, 1.199], [0.421, 3.034, 3.443], [1.54, 6.611, 3.392], [5.449, 3.473, 9.757]], "Ta": [[0.813, 4.857, 2.908], [7.298, 10.16, 3.241], [0.95, 0.159, 6.571], [6.14, 8.124, 8.682], [7.647, 0.032, 6.53], [7.724, 4.516, 1.96]], "Ti": [[0.351, 8.066, 0.631], [7.527, 7.4, 0.887], [0.792, 6.183, 5.577], [4.16, 4.926, 2.064], [2.822, 7.812, 2.692], [5.812, 2.119, 0.909], [3.541, 8.175, 5.86], [4.04, 3.302, 7.865], [10.153, 0.209, 9.175], [10.473, 9.743, 3.444], [7.934, 1.926, 9.666], [3.709, 8.51, 10.406], [2.855, 1.124, 10.297], [4.434, 0.025, 7.668], [6.559, 4.685, 9.029], [6.122, 2.665, 4.024], [3.874, 0.158, 3.009], [9.485, 4.374, 7.742], [8.609, 7.018, 4.43], [5.76, 5.56, 6.018], [0.192, 3.329, 0.324]]}}, "structure_relaxed_by_dft": {"cubic_cell_side_angstrom": 10.476, "positions_angstrom": {"Hf": [[9.378, 2.291, 4.667], [2.475, 2.651, 4.469], [2.167, 5.813, 9.694], [9.459, 7.454, 7.979]], "O": [[2.742, 4.052, 2.899], [5.94, 0.819, 7.129], [6.467, 0.942, 10.23], [4.407, 1.931, 3.866], [10.389, 9.358, 7.757], [3.258, 8.861, 4.176], [1.076, 8.939, 2.221], [9.089, 8.569, 3.419], [7.591, 2.992, 0.698], [5.485, 10.018, 3.736], [7.175, 6.395, 5.373], [5.572, 4.201, 4.757], [2.285, 7.361, 0.784], [5.857, 6.362, 8.077], [9.574, 4.324, 1.672], [2.236, 0.813, 3.472], [7.587, 8.793, 7.456], [0.673, 9.482, 5.042], [7.499, 9.36, 5.041], [9.627, 1.743, 10.321], [2.376, 9.885, 10.082], [1.23, 4.94, 0.983], [4.212, 6.593, 2.671], [1.533, 4.611, 5.017], [3.744, 5.132, 0.39], [0.982, 1.106, 8.29], [7.263, 1.503, 5.02], [0.205, 4.054, 9.205], [5.641, 4.121, 7.325], [9.6, 7.41, 5.892], [7.119, 5.495, 0.235], [9.257, 3.6, 6.151], [5.728, 3.809, 2.166], [5.606, 7.73, 0.029], [4.862, 9.64, 9.223], [4.974, 8.769, 6.989], [3.439, 2.718, 6.264], [8.43, 0.568, 8.42], [10.036, 9.559, 0.069], [9.37, 7.197, 1.141], [4.341, 6.57, 5.586], [3.342, 7.34, 9.013], [9.176, 0.654, 3.275], [8.318, 5.731, 8.054], [7.496, 6.308, 2.623], [0.927, 1.791, 5.559], [2.816, 10.127, 6.658], [9.364, 0.704, 6.096], [6.612, 1.369, 2.446], [0.246, 5.728, 7.282], [0.45, 7.112, 9.42], [7.918, 7.834, 9.547], [9.829, 5.69, 4.042], [1.946, 7.402, 6.228], [3.738, 1.544, 8.729], [7.937, 3.385, 8.562], [1.636, 2.264, 0.463], [3.786, 9.2, 1.736], [2.889, 4.491, 8.366], [7.946, 3.464, 3.569], [7.204, 9.047, 1.737], [4.096, 1.279, 1.204], [0.411, 3.016, 3.412], [1.556, 6.583, 3.39], [5.469, 3.431, 9.732]], "Ta": [[0.801, 4.842, 2.898], [7.301, 10.14, 3.24], [0.932, 0.165, 6.55], [6.122, 8.106, 8.651], [7.621, 0.046, 6.527], [7.696, 4.509, 1.957]], "Ti": [[0.357, 8.051, 0.63], [7.499, 7.4, 0.887], [0.777, 6.167, 5.562], [4.157, 4.913, 2.05], [2.822, 7.781, 2.69], [5.796, 2.107, 0.912], [3.517, 8.161, 5.859], [4.04, 3.272, 7.845], [10.129, 0.211, 9.167], [0.005, 9.744, 3.424], [7.9, 1.917, 9.65], [3.701, 8.478, 10.378], [2.845, 1.109, 10.297], [4.408, 0.031, 7.653], [6.56, 4.677, 8.998], [6.11, 2.652, 4.022], [3.863, 0.136, 3.015], [9.482, 4.37, 7.726], [8.573, 7.028, 4.411], [5.73, 5.543, 5.998], [0.191, 3.331, 0.323]]}}, "run_times": ["melt and quench on the learned potential PET-MAD-S 1.6 (with VASP's single points, to correct its pressure), 6 runs (96 to 102 atoms): 2,948 to 4,370 s each on 4 vCPUs (Intel Xeon).", "r²SCAN+rVV10 relaxation in VASP, 6 runs (96 to 102 atoms): 369 to 581 s each on 16 vCPUs (AMD EPYC, Intel Xeon).", "r²SCAN response to a field in VASP, 4 runs (99 to 102 atoms): 1,182 to 3,050 s each on 16 vCPUs (AMD EPYC, Intel Xeon).", "r²SCAN+rVV10 force constants in VASP, 4 runs (99 to 102 atoms): 772 to 1,399 s each on 16 vCPUs (AMD EPYC, Intel Xeon).", "r²SCAN+rVV10 elastic constants in VASP, 6 runs (96 to 102 atoms): 1,273 to 2,746 s each on 16 vCPUs (AMD EPYC, Intel Xeon).", "HSE06 levels in VASP, 4 runs (99 to 102 atoms): 199 to 288 s each on 16 vCPUs (Intel Xeon).", "r²SCAN optical spectrum in VASP, 4 runs (99 to 102 atoms): 931 to 1,173 s each on 16 vCPUs (AMD EPYC)."]}